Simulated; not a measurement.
{"formula": "CaCuScTe3", "space_group": "P2_1/m", "property": "Seebeck coefficient against doping and temperature", "of": {"carriers": "electrons"}, "method": {"name": "Boltzmann equation at a constant relaxation time, on HSE06's bands with spin–orbit coupling, as our own script fitted them to its levels and r²SCAN's", "program": "The DFT code and BoltzTraP2 26.3.1", "known_error": "In our tests on 16 doped crystals with gaps under 1 eV in r²SCAN, it missed 66 measured coefficients by 20 μV/K in the median, and nine in ten by under 70. Our checks add no k-points between the lines that a note describes, so a value can occasionally be off by several times what they show, above all where many bands cross near an edge, as in a supercell."}, "notes": ["Each mass is that of one parabolic band with as many electrons and the same conductivity or Seebeck coefficient. Those are of the electrons alone, and count the undoped crystal's own among them.", "While one sign of carrier conducts, the coefficient depends on how the relaxation time changes with energy, and not on its length. The second set of values has scattering in proportion to the density of states, which in doped crystals missed measurements by more, nearly always falling short, and sometimes had the wrong sign.", "The highest power factor is sought among the dopings of 10¹⁷ to 10²¹ per cm³ that give the coefficient the carriers' own sign, and leave the Fermi level within 0.5 eV of the gap.", "Doping only moves the Fermi level in the static crystal's bands, which is crude at 10²¹ per cm³. Phonon drag and polarons are left out, and whether the crystal can be so doped or so heated isn't calculated.", "The remaining notes are on the crystal's structure and ground state.", "r²SCAN+rVV10 puts Cu's and Ag's filled d levels too high, so such a compound's gap is typically 0.6 to 1.1 eV too narrow, and can close.", "With spin–orbit coupling a gap in r²SCAN+rVV10 is usually too narrow, so it needn't be nearer the real one than the gap without."], "caution": "Some of these results are doubtful; see the notes after them.", "values": {"net_doping_per_cm3": [1e+18, 1e+19, 1e+20, 1e+21], "seebeck_coefficient_microvolt_per_K": {"300 K": [-462, -266, -84, null], "600 K": [-525, -330, -138, -39], "900 K": [-258, -362, -177, -57]}, "seebeck_coefficient_with_scattering_by_density_of_states_microvolt_per_K": {"300 K": [-436, -244, -76, null], "600 K": [-507, -313, -122, 2], "900 K": [-286, -340, -151, 5]}, "seebeck_coefficient_by_axis_microvolt_per_K": {"best conducting": {"300 K": [-463, -267, -85, null], "600 K": [-526, -332, -140, -45], "900 K": [-258, -365, -181, -66]}, "second": {"300 K": [-462, -265, -83, null], "600 K": [-526, -329, -136, -28], "900 K": [-390, -364, -172, -39]}, "third": {"300 K": [null, null, null, null], "600 K": [null, null, null, null], "900 K": [549, null, null, null]}}, "conductivity_over_relaxation_time_1e18_per_ohm_m_s": {"300 K": [0.065, 0.65, 6.0, null], "600 K": [0.061, 0.6, 5.7, 39], "900 K": [0.11, 0.57, 5.4, 37]}, "conductivity_over_relaxation_time_by_axis_1e18_per_ohm_m_s": {"best conducting": {"300 K": [0.1, 1.0, 9.7, null], "600 K": [0.098, 0.97, 9.3, 69], "900 K": [0.18, 0.93, 8.8, 67]}, "second": {"300 K": [0.09, 0.9, 8.4, null], "600 K": [0.084, 0.83, 7.9, 46], "900 K": [0.13, 0.78, 7.3, 43]}, "third": {"300 K": [null, null, null, null], "600 K": [null, null, null, null], "900 K": [0.022, null, null, null]}}, "undoped_seebeck_coefficient_microvolt_per_K": {"300 K": -12, "600 K": -37, "900 K": -31}, "undoped_seebeck_coefficient_with_scattering_by_density_of_states_microvolt_per_K": {"300 K": 379, "600 K": -5, "900 K": -96}, "undoped_seebeck_coefficient_by_axis_microvolt_per_K": {"best conducting": {"300 K": 62, "600 K": -21, "900 K": -30}, "second": {"300 K": -367, "600 K": -216, "900 K": -158}, "third": {"300 K": 680, "600 K": 433, "900 K": 358}}, "undoped_conductivity_over_relaxation_time_1e18_per_ohm_m_s": {"300 K": 2.4e-06, "600 K": 0.0057, "900 K": 0.096}, "undoped_conductivity_over_relaxation_time_by_axis_1e18_per_ohm_m_s": {"best conducting": {"300 K": 4.1e-06, "600 K": 0.0094, "900 K": 0.16}, "second": {"300 K": 2.4e-06, "600 K": 0.0058, "900 K": 0.099}, "third": {"300 K": 8e-07, "600 K": 0.0019, "900 K": 0.032}}, "undoped_carriers_of_each_sign_per_cm3": {"300 K": 18000000000000.0, "600 K": 5e+16, "900 K": 9.2e+17}, "fermi_level_above_the_conduction_band_bottom_eV": {"300 K": [-0.08, -0.01, 0.09, null], "600 K": [-0.2, -0.08, 0.08, 0.5], "900 K": [-0.31, -0.16, 0.05, 0.48]}, "conductivity_mass_in_electron_masses": {"300 K": [0.43, 0.44, 0.47, null], "600 K": [0.47, 0.47, 0.49, 0.73], "900 K": [0.5, 0.5, 0.52, 0.77]}, "seebeck_mass_in_electron_masses": {"300 K": [0.78, 0.77, 0.63, null], "600 K": [0.66, 0.65, 0.58, 0.65], "900 K": [0.6, 0.6, 0.56, 0.65]}, "highest_power_factor_over_relaxation_time_1e10_W_per_m_K2_s": {"300 K": 5.8, "600 K": 11, "900 K": 17}, "doping_at_that_power_factor_per_cm3": {"300 K": 3e+19, "600 K": 7e+19, "900 K": 1e+20}, "seebeck_coefficient_at_that_power_factor_microvolt_per_K": {"300 K": -164, "600 K": -169, "900 K": -165}, "gap_of_these_bands_eV": 0.7}, "structure": {"cell": {"a": 8.273, "b": 4.133, "c": 9.711, "beta": 103.53}, "sites": [["Ca", "2e", 0.2006, 0.25, 0.2726], ["Cu", "2e", 0.0729, 0.25, 0.5797], ["Sc", "2e", 0.6774, 0.25, 0.1672], ["Te", "2e", 0.0851, 0.25, 0.8542], ["Te", "2e", 0.5767, 0.25, 0.851], ["Te", "2e", 0.7453, 0.25, 0.4716]], "relaxed_in": "r²SCAN+rVV10", "starting_structure": "a calculated one from the Alexandria database"}, "ground_state": {"method": "r²SCAN+rVV10", "program": "dft", "energy_above_hull_meV_per_atom": 10, "magnetic_order": "none"}, "notes_on_the_results": {"notes": ["The bands are r²SCAN's, corrected by a fit to HSE06's own levels at 36 k-points. Near the edges the fit misses a point that is left out of it by about 4 meV, on average.", "The bands have a gap of 0.70 eV, against a gap of 0.27 eV in r²SCAN with spin–orbit coupling. HSE06 was made self-consistent on a thin k-mesh, which can widen a narrow gap by about 0.05 eV.", "Within 0.3 eV of their bottom, the conduction bands have minima at the zone-boundary point k = (0, 0, 0.5) (one valley). Here k is in the reciprocal axes of the conventional cell. Valleys with a barrier of under 15 meV between them count as one. Where two bands cross, the interpolation can make the crossing look like a valley.", "The sums count the calculated bands' states within 1.2 eV of the band edges, with BoltzTraP2's limit on the Fermi function's argument (fd._FD_XMAX) set to 60. For the second set, our script finds the mean squared velocity at each energy in bins of 0.005 meV, on up to eight randomly shifted k-meshes.", "BoltzTraP2 interpolated the bands from 1,080 k-points that symmetry leaves distinct, and misses further points near the edges by about 1 meV. The crystal's lattice planes lie up to 9.4 Å apart, so each k-point near a band edge was put on a line of 16 across the zone, at right angles to those planes. As a check, the sums were repeated with lines of half as many, and with a Fourier series that is smoother from one line to the next, each time with other random shifts. That changes the given tables of Seebeck coefficients and conductivities by 4% or less, with a coefficient's size taken as at least 86 μV/K and at most 500. Any that it changes by over 5%, or doesn't give, is null, as is an axis's coefficient wherever its conductivity is. So is any mass or power factor that rests on one, or itself changes by over 10%, or whose best doping isn't settled. The values along an axis are null wherever it conducts under 2% as well as the best, since the fit's errors of a few meV can exceed the bands' own dispersion along it.", "The undoped crystal's own electrons and holes change the coefficient by 10 μV/K or more up to 10¹⁸ per cm³ at 900 K, and the second set's often at heavier doping and lower temperature too. Those values hang on the gap, and on giving electrons and holes the same relaxation time.", "The undoped values hang on the gap, and the coefficient above all on the assumption that electrons and holes have the same relaxation time. At 300 K the two sets disagree even in its sign, so the bands alone don't settle it. At 300 and 600 K they hold only for a perfect crystal, since a real one's defects can outnumber so few carriers.", "A Seebeck coefficient is also null where the Fermi level would lie over 0.5 eV beyond the gap, which wasn't calculated.", "The values without an axis are for grains of all orientations side by side. In so low a symmetry the axes are the conductivity's principal ones, which are found anew at each doping and temperature. It can conduct under 5% as well along the third as it does at best, so the coefficient there is of little use, and a few carriers of the other sign can set it."]}, "run_times": {"this_property": ["r²SCAN single point, 2 runs (12 atoms): 13 s (30 k-points) and 31 s (120 k-points) on 4 vCPUs (AMD EPYC).", "r²SCAN single point with band energies (12 atoms, 80 k-points, bands at 141 k-points): 25 s on 16 vCPUs (AMD EPYC).", "r²SCAN single point with band energies (12 atoms, 80 k-points, bands at 20 k-points): 20 s on 4 vCPUs (AMD EPYC).", "r²SCAN+SOC single point with band energies, 7 runs (12 atoms, 60 k-points): from 28 s (bands at 20 k-points) to 1.9 min (bands at 65 k-points) on 16 vCPUs (Intel Xeon), summing to 7.2 min.", "Gaussian-process model of a hybrid's correction to the bands, 3 runs: 1 s each on 4 vCPUs (Intel Xeon), summing to 3 s.", "HSE06+SOC single point with band energies, 3 runs (12 atoms, 12 k-points, light settings): from 94 s (bands at 9 k-points) to 3.2 min (bands at 12 k-points) on 32 vCPUs (Intel Xeon), summing to 7.2 min.", "r²SCAN+SOC single point with band energies, 10 runs (12 atoms, 60 k-points): from 68 s (bands at 79 k-points) to 2.9 min (bands at 80 k-points) on 16 vCPUs (Intel Xeon), summing to 20 min.", "BoltzTraP2, band interpolation and Boltzmann transport, 3 runs (12 atoms, 7 bands): from 9 s (550 irreducible k-points) to 19 s (1,080 irreducible k-points) on 4 vCPUs (AMD EPYC), summing to 44 s.", "BoltzTraP2, band interpolation and search for valleys (12 atoms, 7 bands, 293 irreducible k-points): 4 s on 4 vCPUs (AMD EPYC).", "Together these used 11 vCPU-hours."]}}